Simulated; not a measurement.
{"formula": "K5PuO5", "space_group": "C2/c", "property": "orbital make-up of the electronic states", "method": {"name": "r²SCAN+U (U = 1 eV on Pu), with Löwdin's projections of the states", "program": "dft", "known_error": "We haven't tested it with a U on an f shell, and without a U another choice of orbitals often changes a share by 10 to 60% of itself, and typically moves a centre by 0.1 eV, or by 0.3 for an early metal's d and 0.7 for a metal's p."}, "notes": ["The DFT code projects the states on free atoms' orbitals, made orthogonal by Löwdin's method, and our own script averages over energy, so counts and shares are approximate.", "A shell's centre is the mean energy of the middle 80% of its filled states, over all its element's atoms, and its marks are the means around their 10% and 90% points. Its count includes its share of the bonds, so a formally empty shell has one too.", "What a shell has below the lowest energy that is counted, as in the 2s bands of N, O and F, is left out, so its count can be short.", "Energies are from the valence-band top, and states are counted down to −12 eV, or −17 for K 3p. A shell may have gaps between its marks, so its centre is a mean and needn't be a level. Weight in a distant band can pull a mark far out, and the centre too.", "The U lowers the filled states of the shell that it acts on and raises the empty ones, so these figures depend on its size.", "In reality the 5f states of Pu are much changed by spin–orbit coupling and by correlation, which are left out, so their figures are only a rough guide.", "The shares of the highest filled and the lowest empty state are means over any states that are degenerate with them. Those within 0.3 eV can differ, since a flatter band nearby can outweigh that state.", "The rest of the states lies in shells that aren't named, such as most elements' outer s, or in no orbital, as between the atoms. Most metals' empty p shells aren't projected on, so their neighbours' counts and shares take in part of that weight.", "The d shell of Pu is wide enough to take in part of the neighbours' states, so its weight in the filled states can be too high.", "The remaining notes are on the crystal's structure and ground state.", "r²SCAN+U can choose the wrong magnetic order, or give one to a crystal that really has none."], "caution": "The crystal's structure or ground state is in some doubt; see the notes after the results.", "structure": {"cell": {"a": 7.225, "b": 10.925, "c": 11.524, "beta": 106.57}, "sites": [["K", "4e", 0, 0.0823, 0.25], ["K", "8f", 0.133, 0.1257, 0.5559], ["K", "8f", 0.1578, 0.3746, 0.082], ["Pu", "4e", 0, 0.6475, 0.25], ["O", "4e", 0, 0.8394, 0.25], ["O", "8f", 0.1424, 0.3634, 0.6181], ["O", "8f", 0.2347, 0.112, 0.115]], "relaxed_in": "r²SCAN+U (U = 1 eV on Pu)", "starting_structure": "a guess, made by putting other elements into another crystal's structure, and relaxing or resizing it with learned potentials"}, "values": {"filled_shells": {"K 3p": {"electrons_per_atom": 5.9, "centre_eV": -13.48, "lower_mark_eV": -13.9, "upper_mark_eV": -12.9}, "Pu 6d": {"electrons_per_atom": 1.7, "centre_eV": -2.81, "lower_mark_eV": -3.2, "upper_mark_eV": -2.0}, "Pu 5f": {"electrons_per_atom": 4.7, "centre_eV": -1.65, "lower_mark_eV": -2.9, "upper_mark_eV": -0.2}, "O 2p": {"electrons_per_atom": 4.9, "centre_eV": -2.06, "lower_mark_eV": -3.1, "upper_mark_eV": -1.0}}, "shares_within_0.3_eV_of_the_valence_band_top_percent": {"Pu 5f": 53, "O 2p": 43, "the rest": 4}, "shares_within_0.3_eV_of_the_conduction_band_bottom_percent": {"Pu 5f": 75, "O 2p": 18, "the rest": 6}, "shares_of_the_highest_filled_state_percent": {"Pu 5f": 51, "O 2p": 45, "the rest": 4}, "shares_of_the_lowest_empty_state_percent": {"Pu 5f": 68, "O 2p": 19, "Pu 6d": 1, "the rest": 12}, "other_spins_edge_below_the_valence_band_top_eV": 0.92, "other_spins_edge_above_the_conduction_band_bottom_eV": 0.38, "top_and_bottom_have_opposite_spins": false}, "ground_state": {"method": "r²SCAN+U", "program": "dft", "energy_above_hull_meV_per_atom": 0, "magnetic_order": "ferromagnetic", "kind_of_order_is_decided_in_this_method": false}, "notes_on_the_results": {"notes": ["The highest energy at which K 3p holds most of the states is −12.73 eV, and the next band begins 9.20 eV above that.", "The remaining notes are on the crystal's structure and ground state.", "The ground state's moments on plutonium are the spins alone, without the orbital moments that spin–orbit coupling brings. The real moments on plutonium, and their order, may be quite different, or they may vanish.", "The magnetic order is undecided, since the lowest states are too close to rank with confidence.", "The gap depends on the order: in r²SCAN+U and on the same k-points, another state, with opposed spins and no net moment, has a gap that is 0.06 eV wider.", "An order of the f orbitals shifts atoms by up to 0.01 Å, which is averaged out in the structure that is given.", "The electrons with a U may settle in several states, and this is the lowest that a search found in this cell."]}, "run_times": {"this_property": ["r²SCAN+U single point with density of states (22 atoms, 75 k-points, 500-point k-mesh for the density of states, spin-polarised): 11 min on 16 vCPUs (Intel Xeon)."]}}